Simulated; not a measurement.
{"series": "X–H → bare X + H in a nearby bond, in a cell of charge +1 (X is the site's own atom), at the dangling bond that H123 leaves in a stack of SiO₂ on Si(110), and in stacks of the same bonding, by the channel's share of Ge", "what_changes": "the channel's share of Ge", "about": "These values are gathered from the members' own records, and the series may have further members that aren't given here. A pair of members is compared in the methods that have both. The methods disagree on it if two put it in opposite orders, each by more than any stated margin, and it's otherwise too close to tell if one is within that margin. Signs are counted likewise. A percentage is null where the mean size is within the margin. Agreement between methods doesn't show that they're right.", "quantities": [{"quantity": "the reverse barrier, in eV", "methods_and_checks": [{"for": ["0%: a dangling bond on Si, backed by two O and one Si, with Si"], "about": "Plane-wave PAW DFT, with waves that fade out about a cutoff of 510 eV and end at 561, the one k-point (¼, ¼, ¼) and 0.01 eV of Gaussian smearing. A learned potential proposed each route, and r²SCAN and HSE06 each relaxed its ends and its elastic band, unless a member's note says otherwise. The other hybrids are single points on HSE06's path, and the other functionals on r²SCAN's. Each member has its own lowest route, so the partner atoms can differ, as well as what the series changes. A route has a start and an end. Each is this route's own local minimum, with the reactants or the products side by side, and their lowest form can lie well under it. Against 10 measured activation energies of H₂'s reaction with dangling bonds and of the H's loss, with zero-point terms, HSE06 was 0.35 eV off on average (16% of their size). That missed our marks, but beat predicting no change between like cases. The others' mean misses were: HISS 0.36 eV (17%), r²SCAN 0.39 eV (18%). At the Si and Ge of a channel, its barriers counted from H₂ in the gas were on average 0.33 eV too low (21%), and its energies to free an H atom 0.48 eV too high (18%). Some of the measured barriers count from H₂ dissolved in the oxide, which could move that first error by 0.1 eV (6%) either way. Those are all in Si, SiGe, SiC or SiO₂, and no other material's, passivant's or step's energy was checked. For SiO₂ on Si(110), the HSE06 barrier for holes from Si into amorphous SiO₂, as a mean over its interfaces, is 0.91 eV (20%) under the median of 4 laboratories' measurements. For SiO₂ on Si(110), the HSE06 barrier for electrons from the valence edge of Si into amorphous SiO₂, as a mean over its interfaces, is 0.33 eV (8%) under the median of 2 laboratories' measurements."}, {"for": ["25%: a dangling bond on Si, backed by two O and one Si, with Si₀.₇₅Ge₀.₂₅"], "about": "Plane-wave PAW DFT, with waves that fade out about a cutoff of 510 eV and end at 561, the one k-point (¼, ¼, ¼) and 0.01 eV of Gaussian smearing. A learned potential proposed each route, and r²SCAN and HSE06 each relaxed its ends and its elastic band, unless a member's note says otherwise. The other hybrids are single points on HSE06's path, and the other functionals on r²SCAN's. Each member has its own lowest route, so the partner atoms can differ, as well as what the series changes. A route has a start and an end. Each is this route's own local minimum, with the reactants or the products side by side, and their lowest form can lie well under it. Against 10 measured activation energies of H₂'s reaction with dangling bonds and of the H's loss, with zero-point terms, HSE06 was 0.35 eV off on average (16% of their size). That missed our marks, but beat predicting no change between like cases. The others' mean misses were: HISS 0.36 eV (17%), r²SCAN 0.39 eV (18%). At the Si and Ge of a channel, its barriers counted from H₂ in the gas were on average 0.33 eV too low (21%), and its energies to free an H atom 0.48 eV too high (18%). Some of the measured barriers count from H₂ dissolved in the oxide, which could move that first error by 0.1 eV (6%) either way. Those are all in Si, SiGe, SiC or SiO₂, and no other material's, passivant's or step's energy was checked."}], "members": [{"member": "0%: a dangling bond on Si, backed by two O and one Si, with Si", "HSE06": 0.54, "HISS": 0.65, "r²SCAN": 0.51}, {"member": "25%: a dangling bond on Si, backed by two O and one Si, with Si₀.₇₅Ge₀.₂₅", "HSE06": 0.49, "HISS": 0.6, "r²SCAN": 0.45}], "agreement": {"margin": 0.05, "all methods": {"on_each_member's_sign": {"agree": 2, "disagree": 0}, "on_each_pair's_order": {"agree": 0, "disagree": 0, "too_close_to_tell": 1}}, "HISS against HSE06": {"on_each_member's_sign": {"agree": 2, "disagree": 0}, "on_each_pair's_order": {"agree": 0, "disagree": 0, "too_close_to_tell": 1}, "mean_difference": 0.11, "mean_absolute_difference_as_percent_of_the_mean_size": 21.4, "mean_absolute_difference_in_changes_between_members_as_percent_of_their_mean_size": 0.0}, "r²SCAN against HSE06": {"on_each_member's_sign": {"agree": 2, "disagree": 0}, "on_each_pair's_order": {"agree": 0, "disagree": 0, "too_close_to_tell": 1}, "mean_difference": -0.035, "mean_absolute_difference_as_percent_of_the_mean_size": 6.8, "mean_absolute_difference_in_changes_between_members_as_percent_of_their_mean_size": 20.0}}}, {"quantity": "the top's height over the separated reactants, with the site neutral, any molecule in the gas and any carrier at the band edge of the material that each member names, in eV", "methods_and_checks": [{"for": ["0%: a dangling bond on Si, backed by two O and one Si, with Si"], "about": "Plane-wave PAW DFT, with waves that fade out about a cutoff of 510 eV and end at 561, the one k-point (¼, ¼, ¼) and 0.01 eV of Gaussian smearing. A learned potential proposed each route, and r²SCAN and HSE06 each relaxed its ends and its elastic band, unless a member's note says otherwise. The other hybrids are single points on HSE06's path, and the other functionals on r²SCAN's. Each member has its own lowest route, so the partner atoms can differ, as well as what the series changes. A route has a start and an end. Each is this route's own local minimum, with the reactants or the products side by side, and their lowest form can lie well under it. Against 10 measured activation energies of H₂'s reaction with dangling bonds and of the H's loss, with zero-point terms, HSE06 was 0.35 eV off on average (16% of their size). That missed our marks, but beat predicting no change between like cases. The others' mean misses were: HISS 0.36 eV (17%), r²SCAN 0.39 eV (18%). At the Si and Ge of a channel, its barriers counted from H₂ in the gas were on average 0.33 eV too low (21%), and its energies to free an H atom 0.48 eV too high (18%). Some of the measured barriers count from H₂ dissolved in the oxide, which could move that first error by 0.1 eV (6%) either way. Those are all in Si, SiGe, SiC or SiO₂, and no other material's, passivant's or step's energy was checked. For SiO₂ on Si(110), the HSE06 barrier for holes from Si into amorphous SiO₂, as a mean over its interfaces, is 0.91 eV (20%) under the median of 4 laboratories' measurements. For SiO₂ on Si(110), the HSE06 barrier for electrons from the valence edge of Si into amorphous SiO₂, as a mean over its interfaces, is 0.33 eV (8%) under the median of 2 laboratories' measurements."}, {"for": ["25%: a dangling bond on Si, backed by two O and one Si, with Si₀.₇₅Ge₀.₂₅"], "about": "Plane-wave PAW DFT, with waves that fade out about a cutoff of 510 eV and end at 561, the one k-point (¼, ¼, ¼) and 0.01 eV of Gaussian smearing. A learned potential proposed each route, and r²SCAN and HSE06 each relaxed its ends and its elastic band, unless a member's note says otherwise. The other hybrids are single points on HSE06's path, and the other functionals on r²SCAN's. Each member has its own lowest route, so the partner atoms can differ, as well as what the series changes. A route has a start and an end. Each is this route's own local minimum, with the reactants or the products side by side, and their lowest form can lie well under it. Against 10 measured activation energies of H₂'s reaction with dangling bonds and of the H's loss, with zero-point terms, HSE06 was 0.35 eV off on average (16% of their size). That missed our marks, but beat predicting no change between like cases. The others' mean misses were: HISS 0.36 eV (17%), r²SCAN 0.39 eV (18%). At the Si and Ge of a channel, its barriers counted from H₂ in the gas were on average 0.33 eV too low (21%), and its energies to free an H atom 0.48 eV too high (18%). Some of the measured barriers count from H₂ dissolved in the oxide, which could move that first error by 0.1 eV (6%) either way. Those are all in Si, SiGe, SiC or SiO₂, and no other material's, passivant's or step's energy was checked."}], "members": [{"member": "0%: a dangling bond on Si, backed by two O and one Si, with Si", "HSE06": 2.76, "HISS": 2.81, "r²SCAN": 2.9}, {"member": "25%: a dangling bond on Si, backed by two O and one Si, with Si₀.₇₅Ge₀.₂₅", "HSE06": 2.97, "HISS": 3.04, "r²SCAN": 3.08}], "agreement": {"margin": 0.05, "all methods": {"on_each_member's_sign": {"agree": 2, "disagree": 0}, "on_each_pair's_order": {"agree": 1, "disagree": 0}}, "HISS against HSE06": {"on_each_member's_sign": {"agree": 2, "disagree": 0}, "on_each_pair's_order": {"agree": 1, "disagree": 0}, "mean_difference": 0.06, "mean_absolute_difference_as_percent_of_the_mean_size": 2.1, "mean_absolute_difference_in_changes_between_members_as_percent_of_their_mean_size": 9.5}, "r²SCAN against HSE06": {"on_each_member's_sign": {"agree": 2, "disagree": 0}, "on_each_pair's_order": {"agree": 1, "disagree": 0}, "mean_difference": 0.125, "mean_absolute_difference_as_percent_of_the_mean_size": 4.4, "mean_absolute_difference_in_changes_between_members_as_percent_of_their_mean_size": 14.3}}}]}